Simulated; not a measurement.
{"series": "Loss of X from AsX2 as a radical, in the gas", "what_changes": "the ligand X", "about": "These values are gathered from the members' own records, and the series may have further members that aren't given here. A pair of members is compared in the methods that have both. The methods disagree on it if two put it in opposite orders, each by more than any stated margin, and it's otherwise too close to tell if one is within that margin. Signs are counted likewise. A percentage is null where the mean size is within the margin. Agreement between methods doesn't show that they're right.", "quantities": [{"quantity": "the reaction's enthalpy at 298 K, in kJ/mol", "methods_and_checks": ["Single points, in Gaussian bases, on PBE0-D3(BJ) structures, with shared vibrational and spin–orbit terms. CCSD(T) is in a triple-zeta basis, with MP2's correction to quadruple zeta. A member may never have been made. The check that follows covers only the members that are marked as within it. On 36 measured main-group bond enthalpies (nearly all to H, halogens or alkyls, and none of them to Ga or In), ωB97M-V is off by a mean of 10 kJ/mol (3.1%), and passes the marks that were set beforehand."], "members": [{"member": "AsH2 (X = H)", "note": "It's within the check.", "ωB97M-V": 289.8, "PBE0-D3(BJ)": 284.8, "r²SCAN-D4": 290.5, "ωB97M(2)": 291.0, "CCSD(T)": 287.8}, {"member": "AsMe2 (X = Me)", "note": "It's within the check.", "ωB97M-V": 251.8, "PBE0-D3(BJ)": 250.0, "r²SCAN-D4": 236.2, "ωB97M(2)": 255.6, "CCSD(T)": 245.7}, {"member": "AsEt2 (X = Et)", "note": "It's within the check.", "ωB97M-V": 239.8, "PBE0-D3(BJ)": 235.8, "r²SCAN-D4": 222.7, "ωB97M(2)": 245.8, "CCSD(T)": 237.9}, {"member": "AsF2 (X = F)", "note": "It's within the check.", "ωB97M-V": 445.9, "PBE0-D3(BJ)": 437.2, "r²SCAN-D4": 448.4, "ωB97M(2)": 445.0, "CCSD(T)": 434.1}, {"member": "AsCl2 (X = Cl)", "note": "It's within the check.", "ωB97M-V": 309.4, "PBE0-D3(BJ)": 313.4, "r²SCAN-D4": 315.9, "ωB97M(2)": 306.5, "CCSD(T)": 294.7}, {"member": "AsBr2 (X = Br)", "note": "It's within the check.", "ωB97M-V": 242.3, "PBE0-D3(BJ)": 258.4, "r²SCAN-D4": 261.3, "ωB97M(2)": 250.7, "CCSD(T)": 242.4}, {"member": "AsI2 (X = I)", "note": "It's within the check.", "ωB97M-V": 178.5, "PBE0-D3(BJ)": 199.9, "r²SCAN-D4": 197.6, "ωB97M(2)": 191.4, "CCSD(T)": 185.1}, {"member": "As(NMe2)2 (X = NMe2, dimethylamido)", "note": "In ωB97M-V, As(NMe2) is a mixture of spins (⟨S²⟩ is 0.54, against 0.00 for a pure singlet), and its energy isn't corrected for that. The methods disagree on the spin of As(NMe2): the triplet is lower in PBE0-D3(BJ) and r²SCAN-D4. Every value is for the singlet.", "ωB97M-V": 229.9, "PBE0-D3(BJ)": 228.1, "r²SCAN-D4": 218.6, "ωB97M(2)": 237.7, "CCSD(T)": 233.2}, {"member": "As(OH)2 (X = OH, hydroxo)", "ωB97M-V": 346.4, "PBE0-D3(BJ)": 339.9, "r²SCAN-D4": 341.8, "ωB97M(2)": 350.9, "CCSD(T)": 339.7}], "agreement": {"margin": 4.0, "all methods": {"on_each_member's_sign": {"agree": 9, "disagree": 0}, "on_each_pair's_order": {"agree": 34, "disagree": 1, "too_close_to_tell": 1}}, "PBE0-D3(BJ) against ωB97M-V": {"on_each_member's_sign": {"agree": 9, "disagree": 0}, "on_each_pair's_order": {"agree": 34, "disagree": 1, "too_close_to_tell": 1}, "mean_difference": 1.52, "mean_absolute_difference_as_percent_of_the_mean_size": 2.7, "mean_absolute_difference_in_changes_between_members_as_percent_of_their_mean_size": 13.0}, "r²SCAN-D4 against ωB97M-V": {"on_each_member's_sign": {"agree": 9, "disagree": 0}, "on_each_pair's_order": {"agree": 34, "disagree": 1, "too_close_to_tell": 1}, "mean_difference": -0.0889, "mean_absolute_difference_as_percent_of_the_mean_size": 3.8, "mean_absolute_difference_in_changes_between_members_as_percent_of_their_mean_size": 18.1}, "ωB97M(2) against ωB97M-V": {"on_each_member's_sign": {"agree": 9, "disagree": 0}, "on_each_pair's_order": {"agree": 35, "disagree": 0, "too_close_to_tell": 1}, "mean_difference": 4.53, "mean_absolute_difference_as_percent_of_the_mean_size": 1.9, "mean_absolute_difference_in_changes_between_members_as_percent_of_their_mean_size": 6.6}, "CCSD(T) against ωB97M-V": {"on_each_member's_sign": {"agree": 9, "disagree": 0}, "on_each_pair's_order": {"agree": 34, "disagree": 0, "too_close_to_tell": 2}, "mean_difference": -3.69, "mean_absolute_difference_as_percent_of_the_mean_size": 2.1, "mean_absolute_difference_in_changes_between_members_as_percent_of_their_mean_size": 9.2}}}, {"quantity": "the length of the bond that breaks, in Å", "methods_and_checks": ["Relaxed in PBE0-D3(BJ), in the DFT code. On 33 measured gas-phase bond lengths, PBE0-D3(BJ) is off by a mean of 0.009 Å (0.5%), and passes the marks that were set beforehand."], "members": [{"member": "AsH2 (X = H)", "PBE0-D3(BJ)": 1.523}, {"member": "AsMe2 (X = Me)", "PBE0-D3(BJ)": 1.963}, {"member": "AsEt2 (X = Et)", "PBE0-D3(BJ)": 1.972}, {"member": "AsF2 (X = F)", "PBE0-D3(BJ)": 1.729}, {"member": "AsCl2 (X = Cl)", "PBE0-D3(BJ)": 2.158}, {"member": "AsBr2 (X = Br)", "PBE0-D3(BJ)": 2.313}, {"member": "AsI2 (X = I)", "PBE0-D3(BJ)": 2.52}, {"member": "As(NMe2)2 (X = NMe2, dimethylamido)", "PBE0-D3(BJ)": 1.838}, {"member": "As(OH)2 (X = OH, hydroxo)", "PBE0-D3(BJ)": 1.795}]}]}